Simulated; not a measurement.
{"material": "amorphous SiO₂/largely crystalline HfO₂ with an oxide layer of 75% Ba and 25% Ta", "family": "dipole layers between amorphous silica and largely crystalline hafnia", "design": {"dopant": "Ta", "codopant": "Ba", "share": 75}, "added_cations_1e14_per_cm2": {"Ba": 5.44, "Ta": 1.81}, "method": "Learned potentials made this structure. NEP89 quenched the two films, and PET-MAD relaxed them, and then, with every mass set to 25 u, melted the middle of the stack at 5000 K, held it at 3200 K for 4.5 ps, cooled it to 1400 K in 9 ps and then to 100 K, and relaxed it. r²SCAN at 500 eV (PAW, Γ point, dipole correction) then relaxed it for up to 12 steps, towards 0.12 eV/Å. Atoms tagged 0 stayed where the potentials put them, and those tagged 2 moved as one body. The undoped stacks' and crystalline oxides' values were calculated beforehand in the DFT code, with the same PAW files. A threshold shift is the vacuum step of a blank, which is the same stack with a layer of HfO₂, less this stack's.", "check_against_measurements": "This method missed its check: for six elements, differences between mean shifts were 0.32 V off, where 0.25 was allowed and predicting no change gives 0.44. That supports a large change's direction, and not its size. The other quantities are unchecked. No measured shift was compared for Ba.", "limits": "There is no silicon channel, gate metal or fixed charge, and the layer was put at the interface by hand. The potentials have no explicit long-range electrostatics. PET-MAD's energies favour large dipoles more than r²SCAN's do, so it probably exaggerates differences between layers. The slab's free faces can set its gap. The melt's height is fixed by an assumed volume for each oxide, which the added thickness mostly repeats.", "note": "This is one small glass. Its step scatters from glass to glass by 0.6 to 1.2 V, depending on the layer, so only the mean of many is a prediction. A state's shares are as the DFT code divides it among the atoms, and another division would give other shares.", "zero_of_the_shifts": "The blank only adds HfO₂ to HfO₂, which should shift nothing, yet its vacuum step lies 0.26 ± 0.05 V from that of the stack with no layer, for an unknown cause. So the zero of these shifts is unsure by about that much, and those from the blank were mostly more negative than the measured ones.", "threshold_shift_of_all_cells_V": {"mean": -1.09, "standard_error": 0.079, "cells": 127, "mean_from_the_stack_with_no_layer": -0.825}, "r2SCAN": {"vacuum_step_hafnia_less_silica_eV": -0.612, "slab_gap_eV": 4.313, "highest_filled_state_shares": {"Si": 0.0, "O": 0.94, "Hf": 0.05, "Ba": 0.0, "Ta": 0.0}, "lowest_empty_state_shares": {"Si": 0.15, "O": 0.6, "Hf": 0.04, "Ba": 0.18, "Ta": 0.03}, "threshold_shift_V": -0.792, "largest_force_left_eV_per_angstrom": 0.498, "dopants": {"Ba": {"effective_coordination_number": 4.97, "oxygen_bond_angstrom": 2.696, "share_of_its_oxygens_on_Si": 0.58, "share_of_its_oxygens_on_Hf": 0.38}, "Ta": {"effective_coordination_number": 5.0, "oxygen_bond_angstrom": 1.949, "share_of_its_oxygens_on_Si": 0.18, "share_of_its_oxygens_on_Hf": 0.55}}, "Si_O_Si_bridges": 42, "oxygens_on_one_Si": 12, "O_O_bonds": 0}, "structure_from_the_learned_potentials": {"cell_angstrom": [10.5, 10.5, 30.0], "elements": "Si O Si O O Si Si O Si O O O O Si O Si O O O O Si O Si O O Si Si Si O O O O Si O O Si O O O Si O O O Si O Si O O O O O O O Si Si O O O O O O O Si Si Si O Si O O Si O O O Hf O O O Hf Hf O Hf O O O O O O O O O O Hf O O O Hf O O O Hf O O O O O Hf O O O Hf O Hf O Hf Hf O Hf O O O O O Hf Hf O Hf Hf O O O Hf O Hf Hf O O Hf O O O Hf O Hf Hf O Ba O O O O O O Ba Ba Ta O O Ba O Ba Ta Ba O", "tags": "0000110001101111111110100001111010101101010011010100110011100000000011001221112122121221222111111121221122212212212212111222111122122112212221111111111111111111111", "positions_angstrom": [[4.75, 7.036, 8.783], [2.42, 5.132, 6.037], [0.911, 1.338, 6.302], [9.968, 1.146, 5.533], [2.545, 4.804, 10.607], [7.909, 6.439, 9.006], [4.015, 5.354, 6.415], [6.361, 6.863, 8.993], [9.177, 10.267, 5.966], [10.374, 8.282, 10.175], [3.77, 4.073, 14.268], [8.077, 5.046, 8.136], [2.949, 6.803, 12.549], [4.966, 3.922, 13.26], [8.686, 2.642, 14.24], [9.084, 9.077, 9.63], [4.781, 4.982, 11.99], [8.55, 6.062, 10.451], [1.85, 1.42, 13.656], [2.232, 8.605, 9.498], [1.345, 4.721, 9.516], [4.184, 5.686, 8.024], [3.527, 5.877, 11.375], [8.884, 2.545, 8.248], [4.571, 6.675, 5.627], [6.017, 2.934, 6.39], [1.333, 4.062, 6.631], [8.395, 1.108, 13.756], [8.66, 5.19, 14.936], [4.383, 0.024, 13.882], [4.555, 0.856, 9.533], [9.097, 10.41, 7.606], [9.568, 5.103, 11.33], [2.568, 8.235, 5.646], [6.458, 4.262, 13.869], [8.727, 3.839, 7.275], [7.914, 9.275, 10.746], [7.152, 1.136, 9.791], [7.56, 3.459, 6.185], [0.368, 3.262, 17.28], [10.188, 4.301, 6.638], [8.309, 1.124, 12.107], [1.618, 2.688, 5.796], [0.97, 7.788, 8.999], [8.559, 7.914, 8.564], [7.368, 0.275, 11.127], [4.386, 8.223, 7.723], [9.481, 4.173, 17.586], [6.209, 0.022, 7.642], [9.778, 0.205, 9.808], [0.701, 8.116, 7.464], [10.209, 9.089, 5.446], [10.49, 4.152, 10.269], [5.573, 0.91, 13.212], [6.171, 10.5, 6.012], [0.667, 1.459, 7.902], [0.948, 6.182, 9.0], [5.09, 2.352, 12.705], [4.219, 6.939, 10.312], [5.818, 1.536, 5.551], [7.659, 10.104, 5.436], [1.819, 3.884, 8.152], [4.148, 8.184, 6.1], [5.887, 1.155, 8.752], [1.2, 8.951, 6.16], [4.926, 4.071, 5.998], [9.696, 1.158, 8.492], [5.078, 9.391, 5.511], [8.569, 4.255, 12.298], [8.082, 4.12, 13.858], [1.77, 10.483, 6.172], [5.759, 2.565, 7.961], [4.254, 7.695, 20.581], [4.333, 2.458, 24.14], [0.333, 9.461, 22.551], [2.01, 5.992, 19.077], [9.604, 7.716, 20.837], [5.169, 9.397, 20.524], [6.999, 7.707, 23.037], [1.633, 4.293, 17.025], [4.336, 5.956, 24.138], [3.19, 0.708, 24.561], [7.135, 10.39, 17.162], [5.632, 7.706, 24.509], [3.769, 2.429, 18.844], [0.335, 5.96, 22.551], [5.583, 9.46, 22.553], [6.745, 9.203, 19.257], [0.38, 4.207, 24.506], [8.109, 2.457, 22.748], [8.111, 5.958, 22.746], [2.589, 4.11, 18.992], [6.864, 7.547, 20.968], [9.237, 9.727, 19.226], [6.749, 4.022, 20.895], [5.478, 6.191, 20.188], [9.031, 1.991, 19.514], [1.145, 0.756, 20.871], [8.439, 4.208, 24.559], [0.437, 6.141, 20.356], [5.58, 2.459, 22.552], [3.191, 7.708, 24.56], [1.048, 2.62, 18.707], [1.563, 7.792, 20.937], [0.33, 2.456, 22.548], [9.585, 2.456, 24.136], [3.189, 4.208, 24.564], [7.379, 5.8, 19.057], [5.631, 4.207, 24.508], [9.588, 9.457, 24.139], [5.986, 10.429, 11.951], [9.584, 5.956, 24.136], [0.383, 0.709, 24.508], [8.039, 3.937, 19.3], [1.748, 4.208, 23.035], [2.861, 9.459, 22.749], [3.066, 0.521, 18.564], [5.584, 5.957, 22.552], [4.465, 9.663, 18.213], [6.648, 0.756, 20.825], [1.61, 4.085, 20.824], [8.442, 0.71, 24.563], [4.335, 9.458, 24.138], [6.998, 0.708, 23.038], [4.362, 4.488, 20.025], [0.432, 9.371, 20.388], [8.248, 7.708, 19.413], [5.356, 7.136, 18.25], [2.858, 2.459, 22.75], [2.862, 5.957, 22.749], [5.261, 2.504, 20.343], [5.631, 0.709, 24.51], [1.748, 0.707, 23.034], [9.215, 6.197, 16.665], [7.872, 7.731, 17.147], [8.11, 9.458, 22.755], [1.75, 7.708, 23.035], [4.08, 0.586, 20.44], [8.441, 7.705, 24.563], [0.382, 7.709, 24.507], [6.997, 4.208, 23.035], [5.174, 8.328, 15.706], [7.615, 0.583, 19.004], [0.148, 2.552, 20.527], [1.55, 9.682, 18.67], [10.0, 10.078, 16.551], [0.094, 5.831, 12.294], [1.92, 9.298, 15.011], [9.348, 10.43, 14.196], [6.817, 0.89, 14.226], [6.596, 2.457, 18.804], [9.92, 6.689, 18.59], [1.295, 3.951, 14.17], [2.577, 7.505, 17.135], [6.047, 8.664, 17.277], [0.151, 2.112, 16.238], [9.62, 4.394, 20.455], [2.388, 0.441, 10.185], [0.105, 7.163, 15.825], [0.464, 8.079, 13.126], [2.758, 0.408, 14.839], [5.216, 7.844, 13.233], [2.918, 1.014, 16.593]]}, "structure_after_r2SCAN": {"cell_angstrom": [10.5, 10.5, 30.0], "elements": "Si O Si O O Si Si O Si O O O O Si O Si O O O O Si O Si O O Si Si Si O O O O Si O O Si O O O Si O O O Si O Si O O O O O O O Si Si O O O O O O O Si Si Si O Si O O Si O O O Hf O O O Hf Hf O Hf O O O O O O O O O O Hf O O O Hf O O O Hf O O O O O Hf O O O Hf O Hf O Hf Hf O Hf O O O O O Hf Hf O Hf Hf O O O Hf O Hf Hf O O Hf O O O Hf O Hf Hf O Ba O O O O O O Ba Ba Ta O O Ba O Ba Ta Ba O", "tags": "0000110001101111111110100001111010101101010011010100110011100000000011001221112122121221222111111121221122212212212212111222111122122112212221111111111111111111111", "positions_angstrom": [[4.75, 7.036, 8.783], [2.42, 5.132, 6.037], [0.911, 1.338, 6.302], [9.968, 1.146, 5.533], [2.6, 4.684, 10.594], [7.905, 6.436, 8.973], [4.015, 5.354, 6.415], [6.361, 6.863, 8.993], [9.177, 10.267, 5.966], [10.264, 8.208, 10.068], [3.999, 4.132, 14.159], [8.077, 5.046, 8.136], [3.005, 6.569, 12.544], [5.161, 3.877, 13.134], [8.727, 2.372, 14.19], [9.039, 9.077, 9.482], [4.953, 4.895, 11.816], [8.507, 6.013, 10.428], [2.023, 1.571, 13.061], [2.141, 8.654, 9.634], [1.392, 4.709, 9.499], [4.184, 5.686, 8.024], [3.632, 5.747, 11.322], [8.884, 2.545, 8.248], [4.571, 6.675, 5.627], [6.017, 2.934, 6.39], [1.333, 4.062, 6.631], [8.363, 0.854, 13.712], [8.984, 4.888, 14.68], [4.238, 0.049, 13.72], [4.544, 0.848, 9.509], [9.097, 10.41, 7.606], [9.571, 5.022, 11.21], [2.568, 8.235, 5.646], [6.664, 4.167, 13.712], [8.727, 3.839, 7.275], [7.818, 9.244, 10.545], [7.158, 1.171, 9.767], [7.56, 3.459, 6.185], [1.086, 2.736, 16.792], [10.188, 4.301, 6.638], [8.321, 0.956, 12.064], [1.618, 2.688, 5.796], [0.97, 7.788, 8.999], [8.531, 7.878, 8.432], [7.336, 0.228, 11.05], [4.386, 8.223, 7.723], [10.152, 3.54, 17.042], [6.209, 0.022, 7.642], [9.778, 0.177, 9.782], [0.701, 8.116, 7.464], [10.209, 9.089, 5.446], [10.506, 4.12, 10.138], [5.514, 0.832, 13.144], [6.171, 10.5, 6.012], [0.667, 1.459, 7.902], [1.08, 6.192, 9.012], [5.218, 2.313, 12.588], [4.193, 6.922, 10.298], [5.818, 1.536, 5.551], [7.659, 10.104, 5.436], [1.819, 3.884, 8.152], [4.148, 8.184, 6.1], [5.887, 1.155, 8.752], [1.2, 8.951, 6.16], [4.926, 4.071, 5.998], [9.696, 1.158, 8.492], [5.078, 9.391, 5.511], [8.734, 3.98, 12.131], [8.252, 3.854, 13.69], [1.77, 10.483, 6.172], [5.759, 2.565, 7.961], [4.888, 7.155, 20.182], [4.959, 1.914, 23.699], [0.959, 8.917, 22.111], [2.66, 5.48, 18.638], [10.237, 7.166, 20.421], [5.712, 8.905, 20.113], [7.625, 7.164, 22.596], [2.305, 3.781, 16.592], [4.962, 5.412, 23.698], [3.816, 0.164, 24.121], [7.687, 9.9, 16.803], [6.258, 7.162, 24.069], [4.385, 1.912, 18.476], [0.961, 5.416, 22.111], [6.209, 8.916, 22.112], [7.315, 8.68, 18.89], [1.006, 3.664, 24.066], [8.735, 1.914, 22.308], [8.737, 5.414, 22.306], [3.239, 3.594, 18.543], [7.522, 6.927, 20.528], [9.807, 9.187, 18.854], [7.397, 3.506, 20.443], [6.1, 5.678, 19.71], [9.659, 1.44, 19.085], [1.786, 0.216, 20.397], [9.065, 3.664, 24.119], [1.082, 5.598, 19.919], [6.206, 1.915, 22.112], [3.817, 7.165, 24.12], [1.663, 2.045, 18.22], [2.19, 7.256, 20.496], [0.956, 1.913, 22.108], [10.211, 1.913, 23.695], [3.815, 3.664, 24.124], [8.048, 5.249, 18.499], [6.257, 3.663, 24.068], [10.214, 8.913, 23.699], [5.95, 10.378, 11.85], [10.21, 5.413, 23.696], [1.009, 0.165, 24.068], [8.655, 3.391, 18.852], [2.374, 3.664, 22.595], [3.487, 8.915, 22.309], [3.583, 0.026, 18.173], [6.21, 5.413, 22.111], [5.023, 9.161, 17.836], [7.237, 0.231, 20.425], [2.24, 3.538, 20.357], [9.068, 0.166, 24.123], [4.961, 8.914, 23.698], [7.624, 0.164, 22.597], [5.0, 3.977, 19.584], [1.046, 8.824, 19.951], [8.857, 7.2, 19.026], [5.957, 6.623, 17.822], [3.484, 1.915, 22.31], [3.488, 5.413, 22.309], [5.868, 1.986, 19.923], [6.257, 0.166, 24.07], [2.374, 0.163, 22.594], [9.736, 5.709, 16.342], [8.485, 7.307, 16.785], [8.736, 8.914, 22.315], [2.376, 7.164, 22.594], [4.648, 0.081, 20.064], [9.067, 7.161, 24.122], [1.008, 7.165, 24.067], [7.623, 3.664, 22.594], [5.706, 7.925, 15.328], [8.201, 0.062, 18.635], [0.784, 2.014, 20.074], [2.1, 9.1, 18.214], [10.333, 9.312, 16.195], [0.102, 5.803, 12.12], [1.856, 9.406, 14.538], [9.298, 10.141, 14.094], [6.769, 0.698, 14.148], [7.204, 1.918, 18.389], [10.558, 6.161, 18.195], [1.559, 4.181, 13.722], [3.125, 7.026, 16.691], [6.586, 8.211, 16.906], [1.024, 1.591, 15.646], [10.256, 3.846, 19.974], [2.398, 0.63, 10.389], [0.64, 6.626, 15.44], [0.688, 8.091, 12.638], [2.514, 0.606, 14.588], [5.373, 7.898, 12.888], [3.393, 0.641, 16.326]]}, "run_times": ["melt and quench of 2 cells with the learned potential PET-MAD, 64 runs (163 atoms): 2,052 to 5,131 s each on 4 vCPUs (AMD EPYC, Intel Xeon).", "r²SCAN relaxation, 128 runs (163 atoms): 124 to 1,197 s each on 16 vCPUs (AMD EPYC, Intel Xeon).", "HSE06 single point, 4 runs (163 atoms): 412 to 1,347 s each on 16 vCPUs (AMD EPYC, Intel Xeon)."]}